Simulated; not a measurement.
{"material": "amorphous SiO₂/largely crystalline HfO₂ with an oxide layer of 75% Y and 25% Sr", "family": "dipole layers between amorphous silica and largely crystalline hafnia", "design": {"dopant": "Sr", "codopant": "Y", "share": 75}, "added_cations_1e14_per_cm2": {"Sr": 1.81, "Y": 5.44}, "method": "Learned potentials made this structure. NEP89 quenched the two films, and PET-MAD relaxed them, and then, with every mass set to 25 u, melted the middle of the stack at 5000 K, held it at 3200 K for 4.5 ps, cooled it to 1400 K in 9 ps and then to 100 K, and relaxed it. r²SCAN at 500 eV (PAW, Γ point, dipole correction) then relaxed it for up to 12 steps, towards 0.12 eV/Å. Atoms tagged 0 stayed where the potentials put them, and those tagged 2 moved as one body. The undoped stacks' and crystalline oxides' values were calculated beforehand in the DFT code, with the same PAW files. A threshold shift is the vacuum step of a blank, which is the same stack with a layer of HfO₂, less this stack's.", "check_against_measurements": "This method missed its check: for six elements, differences between mean shifts were 0.32 V off, where 0.25 was allowed and predicting no change gives 0.44. That supports a large change's direction, and not its size. The other quantities are unchecked. Measured with Sr alone, in other stacks: the most negative of five caps of unknown dose (Kirsch et al., Applied Physics Letters, 2008), whose shifts were 0.25 to 0.6 V in size (Sivasubramani et al., VLSI Symposium 2007). Measured with Y alone, in other stacks: −0.14 V for 0.1 nm of its oxide, and −0.22 V for 0.7 nm (Zheng et al., IEEE Transactions on Electron Devices, 2022).", "limits": "There is no silicon channel, gate metal or fixed charge, and the layer was put at the interface by hand. The potentials have no explicit long-range electrostatics. PET-MAD's energies favour large dipoles more than r²SCAN's do, so it probably exaggerates differences between layers. The slab's free faces can set its gap. The melt's height is fixed by an assumed volume for each oxide, which the added thickness mostly repeats.", "note": "This is one small glass. Its step scatters from glass to glass by 0.6 to 1.2 V, depending on the layer, so only the mean of many is a prediction. A state's shares are as the DFT code divides it among the atoms, and another division would give other shares.", "zero_of_the_shifts": "The blank only adds HfO₂ to HfO₂, which should shift nothing, yet its vacuum step lies 0.26 ± 0.05 V from that of the stack with no layer, for an unknown cause. So the zero of these shifts is unsure by about that much, and those from the blank were mostly more negative than the measured ones.", "threshold_shift_of_all_cells_V": {"mean": -0.587, "standard_error": 0.08, "cells": 128, "mean_from_the_stack_with_no_layer": -0.322}, "r2SCAN": {"vacuum_step_hafnia_less_silica_eV": 1.099, "slab_gap_eV": 3.023, "highest_filled_state_shares": {"O": 0.95, "Si": 0.0, "Hf": 0.04, "Y": 0.01, "Sr": 0.0}, "lowest_empty_state_shares": {"O": 0.7, "Si": 0.29, "Hf": 0.0, "Y": 0.01, "Sr": 0.0}, "threshold_shift_V": -2.592, "largest_force_left_eV_per_angstrom": 0.062, "dopants": {"Sr": {"effective_coordination_number": 5.61, "oxygen_bond_angstrom": 2.552, "share_of_its_oxygens_on_Si": 0.5, "share_of_its_oxygens_on_Hf": 0.58}, "Y": {"effective_coordination_number": 4.81, "oxygen_bond_angstrom": 2.241, "share_of_its_oxygens_on_Si": 0.41, "share_of_its_oxygens_on_Hf": 0.62}}, "Si_O_Si_bridges": 40, "oxygens_on_one_Si": 15, "O_O_bonds": 0}, "HSE06_on_that_structure": {"vacuum_step_hafnia_less_silica_eV": 1.037, "slab_gap_eV": 3.975}, "structure_from_the_learned_potentials": {"cell_angstrom": [10.5, 10.5, 29.0], "elements": "O Si Si O O Si Si O O Si O O Si O O O O O Si O O O O O O O O O Si O O Si O O O Si Si O O O Si O O O Si O O Si O O Si Si Si O Si O O O O Si O O Si Si Si O Si Si O O O O Hf Hf O Hf Hf O O O Hf Hf O O O O O O O O O O Hf O O O Hf Hf Hf O O O O O O Hf O Hf O O O O O O O O O Hf Hf Hf O O O Hf O O O Hf O O Hf Hf Hf O O Hf O O Hf O O Hf O Hf Y O O Y O O O Sr O O O O Y Y O Y Y O Sr", "tags": "1000101111101001001100001010101011101111000010000101110001101010001001101211121122121222121222211212211122211212112222212111111212112122221111221111111111111111111", "positions_angstrom": [[0.212, 10.354, 10.14], [2.773, 7.508, 6.002], [5.548, 6.995, 6.806], [3.584, 1.217, 7.747], [3.537, 0.591, 17.346], [3.217, 6.475, 8.512], [9.744, 5.628, 10.53], [1.783, 10.355, 15.436], [4.909, 10.026, 9.176], [5.266, 0.072, 13.241], [8.301, 2.384, 9.279], [2.497, 7.604, 7.602], [2.06, 10.455, 17.044], [8.548, 8.969, 5.844], [0.393, 4.509, 6.581], [4.554, 6.571, 12.862], [6.854, 7.806, 7.318], [10.115, 5.268, 8.944], [4.855, 1.018, 8.653], [5.51, 0.194, 11.6], [9.142, 8.653, 8.414], [6.147, 5.694, 6.045], [2.276, 0.732, 5.615], [8.913, 0.657, 7.381], [0.68, 6.097, 11.189], [10.33, 0.14, 5.237], [9.592, 5.312, 14.572], [8.212, 4.478, 7.288], [8.037, 5.85, 14.38], [4.796, 1.503, 5.465], [9.452, 4.079, 11.082], [2.027, 4.667, 6.534], [2.966, 6.914, 10.057], [3.677, 10.228, 13.542], [5.208, 2.183, 9.663], [0.05, 9.358, 8.835], [5.474, 3.81, 9.513], [2.466, 2.095, 14.372], [9.612, 9.538, 12.365], [6.388, 8.327, 10.814], [6.69, 4.342, 6.745], [7.545, 0.778, 5.121], [4.416, 7.71, 5.85], [2.776, 3.269, 6.125], [0.533, 9.883, 11.753], [5.593, 3.934, 7.888], [2.401, 5.958, 5.567], [9.656, 5.201, 7.396], [9.346, 6.672, 6.785], [1.253, 0.485, 12.75], [8.824, 0.057, 5.849], [2.349, 0.53, 14.038], [1.517, 7.39, 10.645], [0.719, 7.982, 9.387], [1.202, 10.078, 5.942], [2.55, 5.073, 8.023], [4.798, 6.534, 8.166], [8.559, 6.612, 10.98], [1.578, 8.604, 11.717], [6.364, 1.635, 5.878], [6.912, 4.229, 10.21], [6.475, 1.238, 7.46], [8.117, 3.196, 10.733], [3.366, 1.736, 6.232], [7.773, 1.135, 8.444], [0.888, 9.844, 7.533], [6.057, 9.818, 10.376], [8.456, 7.984, 7.11], [6.737, 3.186, 5.633], [5.55, 1.428, 14.022], [7.307, 0.043, 9.55], [1.851, 8.677, 5.349], [4.426, 3.465, 19.699], [4.556, 2.079, 23.453], [8.136, 9.257, 17.857], [9.067, 7.427, 17.744], [1.085, 5.408, 19.266], [2.805, 0.93, 23.877], [10.087, 10.071, 20.213], [8.58, 2.66, 14.894], [2.803, 9.996, 22.35], [6.308, 9.995, 22.348], [4.964, 6.843, 16.166], [4.556, 3.332, 21.872], [4.698, 8.806, 18.285], [6.308, 8.622, 23.818], [9.806, 8.621, 23.83], [8.067, 8.584, 21.867], [5.709, 1.777, 19.425], [2.804, 6.183, 23.879], [10.202, 7.659, 16.17], [4.556, 0.607, 22.062], [9.803, 4.741, 22.354], [8.055, 5.86, 22.059], [6.307, 0.93, 23.876], [0.993, 0.812, 17.943], [8.154, 3.735, 19.731], [4.555, 7.329, 23.45], [3.82, 6.091, 14.568], [1.048, 8.583, 21.867], [8.058, 3.334, 21.87], [7.377, 5.035, 15.648], [6.175, 9.797, 20.21], [6.284, 4.522, 20.226], [1.055, 0.61, 22.061], [2.802, 4.742, 22.357], [4.554, 5.857, 22.064], [0.953, 1.841, 19.652], [2.322, 7.133, 19.477], [6.307, 3.371, 23.824], [9.914, 5.475, 17.464], [8.058, 0.61, 22.058], [4.662, 6.11, 18.602], [1.024, 3.46, 18.712], [1.054, 3.332, 21.874], [2.801, 8.622, 23.818], [6.305, 6.182, 23.877], [8.058, 2.077, 23.452], [6.305, 4.743, 22.354], [3.317, 7.334, 17.592], [4.557, 8.582, 21.867], [4.755, 4.412, 15.276], [2.757, 9.928, 20.252], [9.083, 3.867, 16.359], [3.06, 1.908, 19.766], [1.922, 8.975, 17.743], [7.603, 3.74, 17.812], [8.057, 7.329, 23.45], [9.236, 2.062, 19.571], [9.801, 3.369, 23.828], [1.156, 8.76, 19.719], [5.812, 5.169, 17.136], [1.052, 7.33, 23.451], [2.792, 4.641, 20.265], [9.802, 6.178, 23.879], [9.806, 9.991, 22.352], [9.805, 0.926, 23.879], [1.053, 5.858, 22.063], [4.385, 0.276, 19.254], [9.736, 4.811, 20.231], [2.12, 4.995, 14.508], [0.791, 6.014, 15.842], [2.805, 3.372, 23.829], [1.055, 2.076, 23.456], [7.954, 8.359, 12.549], [4.488, 4.755, 10.266], [2.502, 7.286, 15.646], [8.086, 0.167, 19.467], [2.078, 5.561, 17.426], [7.901, 7.429, 14.511], [4.498, 3.686, 17.714], [0.314, 3.222, 13.55], [10.274, 7.324, 19.308], [6.281, 9.401, 13.691], [0.542, 3.62, 15.995], [7.17, 6.654, 18.041], [5.815, 7.553, 19.702], [2.79, 3.36, 16.163], [7.65, 2.421, 12.01], [5.883, 6.136, 11.336], [6.745, 3.126, 13.921], [7.224, 5.289, 13.076], [6.382, 8.834, 16.071]]}, "structure_after_r2SCAN": {"cell_angstrom": [10.5, 10.5, 29.0], "elements": "O Si Si O O Si Si O O Si O O Si O O O O O Si O O O O O O O O O Si O O Si O O O Si Si O O O Si O O O Si O O Si O O Si Si Si O Si O O O O Si O O Si Si Si O Si Si O O O O Hf Hf O Hf Hf O O O Hf Hf O O O O O O O O O O Hf O O O Hf Hf Hf O O O O O O Hf O Hf O O O O O O O O O Hf Hf Hf O O O Hf O O O Hf O O Hf Hf Hf O O Hf O O Hf O O Hf O Hf Y O O Y O O O Sr O O O O Y Y O Y Y O Sr", "tags": "1000101111101001001100001010101011101111000010000101110001101010001001101211121122121222121222211212211122211212112222212111111212112122221111221111111111111111111", "positions_angstrom": [[0.252, 10.363, 10.101], [2.773, 7.508, 6.002], [5.548, 6.995, 6.806], [3.584, 1.217, 7.747], [3.716, 0.125, 17.049], [3.217, 6.475, 8.512], [9.758, 5.552, 10.532], [1.825, 10.151, 15.209], [4.939, 9.968, 9.101], [5.322, -0.146, 13.161], [8.371, 2.386, 9.197], [2.497, 7.604, 7.602], [2.217, 10.048, 16.794], [8.548, 8.969, 5.844], [0.393, 4.509, 6.581], [4.705, 6.546, 12.681], [6.854, 7.806, 7.318], [10.115, 5.268, 8.944], [4.849, 0.98, 8.658], [5.522, 0.085, 11.527], [9.142, 8.653, 8.414], [6.147, 5.694, 6.045], [2.276, 0.732, 5.615], [8.913, 0.657, 7.381], [0.689, 6.036, 11.167], [10.33, 0.14, 5.237], [9.754, 5.056, 14.161], [8.212, 4.478, 7.288], [8.19, 5.561, 14.078], [4.796, 1.503, 5.465], [9.462, 3.997, 11.038], [2.027, 4.667, 6.534], [2.945, 6.89, 10.045], [3.743, 9.968, 13.37], [5.197, 2.15, 9.653], [0.05, 9.358, 8.835], [5.472, 3.771, 9.504], [2.723, 1.883, 14.161], [9.624, 9.598, 12.313], [6.495, 8.264, 10.672], [6.69, 4.342, 6.745], [7.545, 0.778, 5.121], [4.416, 7.71, 5.85], [2.776, 3.269, 6.125], [0.55, 9.859, 11.701], [5.593, 3.934, 7.888], [2.401, 5.958, 5.567], [9.656, 5.201, 7.396], [9.346, 6.672, 6.785], [1.368, 0.443, 12.596], [8.824, 0.057, 5.849], [2.473, 0.342, 13.877], [1.495, 7.345, 10.626], [0.704, 7.964, 9.371], [1.202, 10.078, 5.942], [2.55, 5.073, 8.023], [4.798, 6.534, 8.166], [8.581, 6.553, 10.94], [1.535, 8.542, 11.7], [6.364, 1.635, 5.878], [6.949, 4.187, 10.099], [6.475, 1.238, 7.46], [8.116, 3.143, 10.664], [3.366, 1.736, 6.232], [7.773, 1.135, 8.444], [0.888, 9.844, 7.533], [6.097, 9.746, 10.302], [8.456, 7.984, 7.11], [6.737, 3.186, 5.633], [5.648, 1.142, 14.018], [7.326, 0.035, 9.519], [1.851, 8.677, 5.349], [4.653, 2.954, 19.341], [4.753, 1.51, 23.063], [8.318, 8.83, 17.495], [9.243, 7.011, 17.394], [1.295, 4.972, 18.862], [3.002, 0.361, 23.487], [10.18, 9.473, 19.868], [8.74, 2.358, 14.507], [2.999, 9.427, 21.96], [6.505, 9.426, 21.958], [5.145, 6.459, 15.89], [4.752, 2.763, 21.482], [4.893, 8.36, 17.967], [6.504, 8.053, 23.428], [10.002, 8.052, 23.44], [8.263, 8.015, 21.477], [5.944, 1.276, 19.038], [3.0, 5.614, 23.489], [10.378, 7.313, 15.824], [4.752, 0.038, 21.672], [10.0, 4.172, 21.964], [8.252, 5.29, 21.669], [6.503, 0.361, 23.486], [1.168, 0.284, 17.8], [8.365, 3.234, 19.36], [4.752, 6.76, 23.06], [3.985, 5.774, 14.277], [1.244, 8.014, 21.477], [8.254, 2.765, 21.48], [7.591, 4.716, 15.361], [6.385, 9.288, 19.842], [6.486, 4.007, 19.837], [1.251, 0.041, 21.671], [2.999, 4.174, 21.967], [4.751, 5.288, 21.674], [1.191, 1.541, 19.354], [2.485, 6.669, 19.104], [6.504, 2.802, 23.434], [10.123, 5.094, 17.066], [8.254, 0.041, 21.668], [4.841, 5.675, 18.291], [1.33, 3.01, 18.179], [1.251, 2.763, 21.484], [2.998, 8.053, 23.428], [6.502, 5.612, 23.487], [8.254, 1.508, 23.062], [6.502, 4.174, 21.964], [3.502, 6.93, 17.276], [4.753, 8.013, 21.477], [4.946, 4.083, 14.951], [2.976, 9.383, 19.887], [9.277, 3.494, 15.988], [3.278, 1.408, 19.444], [2.099, 8.524, 17.375], [7.84, 3.262, 17.441], [8.254, 6.76, 23.06], [9.489, 1.589, 19.227], [9.998, 2.8, 23.438], [1.31, 8.331, 19.342], [6.001, 4.79, 16.841], [1.249, 6.761, 23.061], [2.97, 4.118, 19.869], [9.999, 5.609, 23.489], [10.002, 9.422, 21.962], [10.002, 0.357, 23.489], [1.25, 5.289, 21.673], [4.592, -0.226, 18.948], [9.983, 4.268, 19.821], [2.274, 4.736, 14.066], [0.963, 5.698, 15.445], [3.002, 2.803, 23.439], [1.251, 1.507, 23.066], [8.048, 8.299, 12.468], [4.508, 4.725, 10.26], [2.693, 6.964, 15.318], [8.273, -0.28, 19.114], [2.292, 5.152, 17.006], [8.004, 7.136, 14.269], [4.729, 3.254, 17.375], [0.599, 3.003, 13.209], [10.469, 6.847, 18.927], [6.344, 9.166, 13.535], [0.719, 3.315, 15.565], [7.368, 6.204, 17.764], [5.997, 7.061, 19.433], [2.926, 3.067, 15.984], [7.565, 2.235, 11.796], [6.036, 6.084, 11.223], [6.789, 2.874, 13.786], [7.286, 5.011, 12.835], [6.475, 8.508, 15.895]]}, "run_times": ["melt and quench of 2 cells with the learned potential PET-MAD, 64 runs (163 atoms): 2,223 to 6,086 s each on 4 vCPUs (AMD EPYC, Intel Xeon).", "r²SCAN relaxation, 128 runs (163 atoms): 107 to 1,267 s each on 16 vCPUs (AMD EPYC, Intel Xeon).", "HSE06 single point, 4 runs (163 atoms): 440 to 743 s each on 16 vCPUs (AMD EPYC)."]}